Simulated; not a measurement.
{"material": "amorphous In₇₄Si₂₆ oxide", "family": "amorphous oxide semiconductors", "design": {"base": "In", "second": "Si", "second_percent": 26, "third": null, "third_percent": 0, "fourth": null, "fourth_percent": 0}, "nominal_atomic_percent": {"In": 28.14, "O": 61.98, "Si": 9.89}, "method": "The learned potential PET-MAD-S 1.6 cooled 6 melts of about 100 atoms (starting temperature 3400 to 4000 K) at 76 to 88 K/ps, with its pressure corrected to DFT's, to 45% of their starting temperature, and then to 300 K in a few ps. r²SCAN+rVV10 then relaxed each glass's atoms and volume at 0 K. Springs kept the hot anions from pairing. So fast a quench leaves more disorder than a real glass has, and the composition may really crystallise or unmix. VASP then calculated the cells in r²SCAN+rVV10 at one k-point, without spin. A cell counts as relaxed if no force is over 0.15 eV/Å. A learned potential proposes how the ions follow a strain or a field, and directions in which it slides are pinned. That can leave one cell's modulus a fifth too high. The moduli are Voigt's averages, an upper bound. Neighbours are counted within 1.32 times the cation's usual distance to its three nearest anions, and their means are over the cations. The mean bond length averages each kind of bond's median. The formation energy is from the elements' crystals and molecules, whose runs had their own cutoff and k-meshes, with no correction. The electrons' responses are plain r²SCAN's. ε∞ is from our DFT code, by perturbation theory on a 3×3×3 mesh, with the cells as VASP had relaxed them. The ions' part of κ is VASP's, with Born charges from a finite field at one k-point. The spectrum is VASP's, of independent electrons on a 3×3×3 mesh, with the empty bands raised by HSE06's shift. Tauc's line is fitted where α is 30,000 to 200,000 per cm, and no gap is given where it ends well below the cells' lowest transitions. The index is at 633 nm, from our DFT code's ε∞, with that spectrum's dispersion.", "check_against_measurements": {"summary": "Against measurements on dense films and bulk glasses of oxides and oxynitrides, this method's mean error, and its root-mean-square error in a change, were: density 1% low and 5% (45 cases); Young's modulus 18% low and 21% (29 cases); index 1% high and 3% (34 cases); dielectric constant κ 3% low and 37% (76 cases); Tauc gap 13% low and 23% (31 cases, and 1 with no value). Over amorphous materials of all sorts, they were 1% high and 2% for 50 bond lengths, and 1% high and 13% for 53 coordination numbers. No formation energy or thermal conductivity was compared. Those cases had ε∞ from VASP's finite field at one k-point, so the index and κ with our DFT code's ε∞ haven't been compared with measurements.", "properties": {"density": {"bar": "met", "least_change_taken_as_resolved": "12%"}, "Young's modulus": {"bar": "missed, with an error in a change of 21% (23% among films), against a bar of 11% and 64% for predicting no change", "least_change_taken_as_resolved": "26%"}, "refractive index": {"bar": "missed, with an error in a change of 4.1% among films, against a bar of 3.5% and 19% for predicting no change", "least_change_taken_as_resolved": "7%"}, "dielectric constant κ": {"bar": "missed, with an error in a change of 37% (45% among films), against a bar of 15% and 90% for predicting no change", "least_change_taken_as_resolved": "57%"}, "mean bond length": {"bar": "missed, with an error in a change of 2.7% among films, against a bar of 2% and 22% for predicting no change", "least_change_taken_as_resolved": "4%"}, "mean coordination number": {"bar": "missed, with an error in a change of 13% (15% among films), against a bar of 10% and 69% for predicting no change", "least_change_taken_as_resolved": "17%"}}}, "density_g_per_cm3": {"mean": 5.83, "standard_error": 0.061, "cells": 6}, "youngs_modulus_gpa": {"mean": 98.599, "standard_error": 3.544, "cells": 6}, "refractive_index": {"mean": 1.985, "standard_error": 0.009, "cells": 4}, "static_dielectric_constant": {"mean": 13.03, "standard_error": 0.25, "cells": 4}, "mean_coordination": {"mean": 5.286, "standard_error": 0.051, "cells": 6}, "mean_bond_length_angstrom": {"mean": 2.054, "standard_error": 0.005, "cells": 6}, "formation_energy_ev_per_atom": {"mean": -2.125, "standard_error": 0.006, "cells": 6}, "reuss_lower_bound_on_youngs_modulus_gpa": 92.961, "neighbours": {"In": {"O": {"number": 5.714, "median_distance_angstrom": 2.158}}, "O": {"In": {"number": 2.595, "median_distance_angstrom": 2.158}, "Si": {"number": 0.649, "median_distance_angstrom": 1.637}}, "Si": {"O": {"number": 4.068, "median_distance_angstrom": 1.637}}}, "notes_on_the_results": {"remarks": ["HSE06's highest filled and lowest empty levels at Γ, which may be a defect's, lie 2.72, 2.83, 2.96, 2.57 eV apart in the cells. It puts the six levels on each side of the gap 1.13 eV further apart, on average, than r²SCAN does.", "No Tauc gap is given, since the fitted line ends below the cells' lowest transitions.", "The cells' own indices are 1.979, 1.966, 1.987, 2.009, and those cells' mean density is 5.797 g/cm³."]}, "run_times": ["r²SCAN response to a field in our DFT code, 4 runs (100 atoms): 25 to 32 s each on one H100."]}